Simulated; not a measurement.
{"formula": "CaMgSi2O6", "space_group": "C2/c", "property": "the electronic and static permittivities, Born charges and optical vibrations at Γ", "method": {"name": "the dielectric response, starting from the crystal as relaxed in r²SCAN", "program": "our DFT code", "run_in": "r²SCAN", "as_run": ["Our DFT code calculated the response to a field and the vibrations at Γ by perturbation theory in r²SCAN, for the relaxed crystal."], "by_quantity": ["birefringence: r²SCAN, of the electrons alone, at long wavelengths; in size", "refractive index: r²SCAN, of the electrons alone, at long wavelengths"], "in_general": "Perturbation theory gives the electronic permittivity and, except in most magnets, the Born charges. Where it can't take the ground state's functional, another stands in. Harmonic vibrations give the ions' part. Against measurements, r²SCAN's electronic permittivity was typically 5% off (HSE06's 2%), at worst 31% high or 66% low, and the top frequency 3%. Across 120 crystals, r²SCAN's static permittivity was typically 4% off below 20, and 21% above. Our DFT code gives the electrons' response and force constants. A repeat uses VASP. Our own scripts take slopes where runs give only forces or Berry phases, impose symmetry and sum rules, find the modes, and apply Gonze and Lee's formulas."}, "notes": ["Our DFT code calculated the response to a field and the vibrations at Γ by perturbation theory in r²SCAN, for the relaxed crystal."], "values": {"electronic_permittivity": 2.85, "static_permittivity": 8.1, "refractive_index": 1.689, "birefringence": 0.037, "lowest_optical_vibration_at_Γ_in_cm⁻¹": 114, "highest_vibration_at_Γ_without_the_longitudinal_shift_in_cm⁻¹": 1069, "highest_vibration_at_Γ_with_the_longitudinal_shift_in_cm⁻¹": 1136}, "structure": {"cell": {"a": 9.759, "b": 8.907, "c": 5.26, "beta": 105.99}, "sites": [["Ca", "4e", 0, 0.1993, 0.25], ["Mg", "4e", 0, 0.5913, 0.25], ["Si", "8f", 0.2136, 0.0935, 0.7691], ["O", "8f", 0.1156, 0.4123, 0.1425], ["O", "8f", 0.1382, 0.2505, 0.6799], ["O", "8f", 0.1494, 0.0174, 0.0028]], "relaxed_in": "r²SCAN", "starting_structure": "a measured one from the Crystallography Open Database"}, "notes_on_the_results": {"notes": ["Electronic permittivity ε∞, with the ions held: 2.83 along b, and from 2.80 to 2.93 in the plane of a and c, with a mean of 2.85. Well below the gap and above the vibrations, the mean gives a refractive index of 1.689, and the birefringence is 0.037.", "Born charges in e, as means over directions: Ca +2.43, Mg +2.14, Si +3.17, O1 −1.79 (principal values −2.21, −1.62 and −1.54), O2 −1.78 (principal values −2.20, −1.76 and −1.39), O3 −1.88 (principal values −2.79, −1.46 and −1.40).", "Static permittivity, with the ions free and the cell held: 7.30 along b, and from 7.41 to 9.46 in the plane of a and c, with a mean of 8.06. Of the 5.20 that the ions add to the mean, 1.12 comes from the vibration at 136 cm⁻¹ (kinetic energy 60% Ca and 29% O) and 0.81 from that at 448 cm⁻¹ (64% O, 26% Si and 11% Mg). The polar vibrations' mean frequency, weighted by what each adds and taken over inverse squares, is 234 cm⁻¹.", "Optical vibrations at Γ, without the longitudinal shift, run from 114 to 1069 cm⁻¹, and number 57. The lowest one's kinetic energy is 76% Ca, 12% Si and 11% O, and the highest one's 57% O and 43% Si. With the field that a long polar wave brings, the highest frequency in any direction is 1136 cm⁻¹."]}, "run_times": {"this_calculation": ["Our DFT code, r²SCAN DFPT Γ-point phonons, permittivity and Born charges with their ground state (20 atoms, 45 k-points): 2.4 min on 16 vCPUs (AMD EPYC)."]}}